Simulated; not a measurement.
{"film": "amorphous In–Ga oxide (In:Ga = 1:1)", "defect": "one added H", "method": "Plane-wave PAW DFT in VASP 6.6.1, with the potentials In_d, Ga_d_GW, Zn, O and H, at 450 eV, in a periodic amorphous cell of about 72 metal atoms, made self-consistent at the one k-point (¼, ¼, ¼). Each run begins with a rough one in PBEsol, which in a charged cell gives a BRMIX warning, as it starts from neutral atoms. Every run is a single point at a structure that r²SCAN relaxed in our DFT code, in a cell that a learned potential had quenched. A defect's structure is a minimum from a search about one site. It needn't be the lowest there, nor its charge the stable one. The cell has one defect for about 100 O, and a uniform background cancels any charge. Its O are matched to the perfect film's by the least movement, which also names any vacant site, and a distance from the defect is from the nearest of that site and its H. r²SCAN and LAK are meta-GGAs, and HSE06 is a screened hybrid. A shift is a core electron's binding energy, as XPS sees it, less its element's mean in the perfect cell. An initial-state shift has no hole, and is that of the depth of r²SCAN's 1s level, for the metals too. A shift with the hole comes from the cost in total energy of taking an electron from one atom's O 1s, In 3d, Ga 2p or Zn 2p shell and out of the cell, while the valence electrons relax, without spin, and the atoms and the other core electrons are held. That cost less the 1s level's depth is set against its mean over eight O, or two atoms of that metal, drawn at random from the perfect cell, and the difference is added to the initial-state shift. A defect's cell is aligned with the perfect one on the levels of the half of the atoms that lie furthest from the defect. The atoms described are any hydroxyl's O, the nearest metal to any H on metal and, where electrons are trapped, the nearby metal or pair of metals whose spheres gain most s electrons in r²SCAN. Beside an H, those must also match the metals that hold the electrons in our DFT code. If that leaves no O or no metal, the most changed one is added, which is that within 4 Å whose 1s level the defect moves most, up or down. In, Ga and Zn count as bonded to O within 2.65, 2.35 and 2.5 Å, and to H within 2.45, 2.2 and 2.25, and H to O within 1.3.", "film's_making": "The film is modelled by 8 cubic, periodic and stoichiometric cells of 180 atoms, with no surface and no hydrogen of their own. A learned potential cooled each from a melt, at 10 K/ps from 1,900 to 700 K, at no pressure. r²SCAN relaxed the cells to zero pressure, though a cube keeps a shear stress of about 1 GPa, and aged them: it put a vacancy (neutral, and +2) or a proton at each O, or a hydride beside each metal atom, relaxed, undid that and relaxed again, and kept any form that was over 0.04 eV lower with no O–O or metal–metal bond. A wider search can still find lower ones. A sputtered or ALD film isn't made so, and its structure may differ.", "known_errors": "An initial-state shift can have the wrong sign beside a defect: in our first 450 or so defects, r²SCAN's hole added 0.4 to 1.0 eV at a hydroxyl, and took 0.3 to 1.0 eV from a metal with trapped electrons, 0.2 ± 0.1 from a hydride's metal and 0.1 ± 0.2 from an O beside a vacancy. Beside a charged defect that was alone, with no free carriers, the shifts would be roughly 0.2 eV higher for each positive charge and lower for each negative one, which can be 100% of them, and that isn't added. The few drawn atoms leave the zero of the shifts with a hole unsure by about 0.04 eV, or 8% of a shift of 0.5 eV. In five defects' cells, a cutoff of 600 eV or four k-points moved r²SCAN's shifts by at most 0.01 eV, or 2% of their mean size. Between gases, such shifts were within about 5% of those of PySCF with all electrons, though each metal had only two or three gases. No larger cell was tried, and no second code has repeated a film.", "lab_check": "Against hydroxyls' measured O 1s shifts in eight crystalline hydroxides and oxyhydroxides, r²SCAN's were 14% (0.16 eV) off on average, mostly too small, which passes our bar of 25%. LAK's and HSE06's were 12% off. In amorphous InGaZnO₄, ZnGa₂O₄ and ZnAl₂O₄, seven separations of O 1s from a metal's line, less the same in that metal's own oxide, were 92% (0.23 eV) off in r²SCAN, which misses that bar, though the sources themselves scatter by 0.1 to 0.3 eV. The shifts of metal–metal bonds in GaSe and InSe had the right sign and were 33% too small, but are too few for a test. No shift at a vacancy or a hydride was checked.", "series": "XPS shifts: added H atoms in amorphous In–Ga oxide (In:Ga = 1:1)", "cell": {"name": "cell 3, site 149", "atoms_with_no_defect": "In36 Ga36 O108", "side_Å": 13.2, "film's_density_g/cm³": 6.02}, "charge": "−1", "hydrogen_is": "a hydroxyl", "atoms_within_4_Å_of_the_defect_or_described_below,_by_their_numbers_in_this_cell,_xyz_in_Å": "H 180: 0.00 0.00 0.00; O 107: 0.52 0.41 -0.74; O 106: -0.60 -0.69 1.33; Ga 48: 0.92 -0.51 2.37; In 29: 0.44 -0.86 -2.42; In 19: 2.58 0.35 -0.23; In 27: -2.17 0.76 1.47; O 149: 2.35 -1.18 1.24; O 84: -1.66 -1.07 -2.16; O 176: -2.58 1.21 -0.66; O 179: -0.90 2.42 1.73; O 143: 2.13 -1.81 -1.38; O 158: 1.61 1.23 2.38; In 15: -1.43 -2.64 0.97; Ga 60: -3.11 -0.47 -1.13; O 101: -3.09 -1.12 0.63; O 128: 2.36 2.46 -0.72; Ga 53: 2.02 -2.98 0.02; O 120: 0.50 -3.43 0.98; O 90: 1.50 0.78 -3.31; In 2: 0.89 3.86 -0.21; In 31: 0.72 -1.77 4.55", "about_this_form": ["In r²SCAN this form's highest filled level lies over the conduction edge or within 0.3 eV of it, so in a larger cell the band may take its electrons.", "Its H is bonded as at charge +1, and metals nearby trap the two further electrons. Except in Ga-rich films with no In, such forms nearly always lie over their site's form at +1 in HSE06, even with the Fermi level at the conduction edge."], "atoms": [{"line": "O 1s of atom 107", "is": "a hydroxyl's O", "neighbours_(and_how_many_O_each_metal_has)": "In at 2.11 Å (5 O), In at 2.12 Å (6 O); H at 0.989 Å", "from_the_defect_Å": 0.99, "in_the_perfect_film": "Ga at 1.84 Å (4 O), In at 2.15 Å (5 O), In at 2.18 Å (6 O)", "moved_from_there_Å": 0.45, "initial-state_shift_in_r²SCAN_eV": -0.08, "of_which_the_change_from_the_perfect_film_eV": 0.21, "shift_with_the_hole_eV": {"r²SCAN": 0.38, "LAK": 0.48, "HSE06": 0.36}}, {"line": "In 3d of atom 31", "is": "a metal with a share of the trapped electrons", "neighbours": "O at 2.10, 2.16, 2.21 and 2.26 Å; nearest metal Ga at 2.53 Å", "from_the_defect_Å": 4.94, "in_the_perfect_film": "O at 2.03, 2.05, 2.09, 2.24 and 2.41 Å; nearest metal Ga at 2.95 Å", "moved_from_there_Å": 0.38, "s_electrons_gained_in_r²SCAN": 0.12, "initial-state_shift_in_r²SCAN_eV": -0.11, "of_which_the_change_from_the_perfect_film_eV": -0.45, "shift_with_the_hole_eV": {"r²SCAN": -0.64, "LAK": -0.69, "HSE06": -0.72}}, {"line": "Ga 2p of atom 48", "is": "a metal with a share of the trapped electrons", "neighbours": "O at 1.86, 1.87 and 1.94 Å; nearest metal In at 2.53 Å", "from_the_defect_Å": 2.6, "in_the_perfect_film": "O at 1.82, 1.83, 1.84 and 1.92 Å; nearest metal In at 2.77 Å", "moved_from_there_Å": 1.01, "s_electrons_gained_in_r²SCAN": 0.11, "initial-state_shift_in_r²SCAN_eV": -0.03, "of_which_the_change_from_the_perfect_film_eV": -0.14, "shift_with_the_hole_eV": {"r²SCAN": -0.66, "LAK": -0.74, "HSE06": -0.74}}], "other_atoms_within_4_Å": {"columns": "the atom (and its neighbours), its distance from the defect in Å, its initial-state shift in r²SCAN, and the change in that from the perfect film, in eV", "rows": ["O 106 (In2Ga, was In3Ga) 1.61 0.06 -0.38", "In 29 (5 O) 2.60 0.08 -0.17", "In 19 (6 O) 2.61 0.07 -0.10", "In 27 (6 O) 2.73 -0.40 -0.41", "O 149 (InGa3) 2.91 0.24 0.03", "O 84 (InGa2) 2.93 0.26 -0.07", "O 176 (In2Ga) 2.93 -0.38 0.03", "O 179 (In3) 3.11 -0.44 -0.19", "O 143 (In3Ga) 3.12 0.04 -0.19", "O 158 (InGa2) 3.13 -0.18 -0.03", "In 15 (5 O) 3.15 0.10 -0.07", "Ga 60 (4 O) 3.34 -0.13 -0.04", "O 101 (In2Ga2) 3.35 0.09 -0.38", "O 128 (In3Ga) 3.48 -0.23 -0.07", "Ga 53 (5 O) 3.60 -0.07 -0.18", "O 120 (In2Ga) 3.60 0.00 -0.15", "O 90 (In3Ga) 3.72 -0.06 -0.18", "In 2 (5 O) 3.96 -0.04 -0.09"]}, "initial-state_shifts_in_r²SCAN_of_the_cell's_107_O_other_than_a_hydroxyl's": {"mean_change_from_the_perfect_film_of_the_11_within_4_Å_eV": -0.14, "greatest_eV": {"here": 0.79, "at_the_same_sites_in_the_perfect_film": 0.81}, "number_over_+0.8_eV": {"here": 0, "at_the_same_sites_in_the_perfect_film": 1}}, "rough_addition_to_the_shifts_beside_the_defect_if_it_were_alone,_with_no_background_or_free_carriers,_as_a_point_charge_in_the_film's_calculated_static_permittivity_eV": -0.2, "mean_seconds_for_one_hole_on_16_vCPUs,_with_the_last_two_starting_from_r²SCAN's_orbitals": {"the start in PBEsol": 384, "r²SCAN": 556, "LAK": 755, "HSE06": 3393}, "run_times": ["r²SCAN ground state, with core levels and field gradients, in VASP, 2 runs (180 to 181 atoms): 501 to 598 s each on 16 vCPUs (Intel Xeon).", "single points with a core hole in r²SCAN, then LAK, then HSE06, in VASP, 3 runs (181 atoms): 4,536 to 5,899 s each on 16 vCPUs (AMD EPYC, Intel Xeon).", "LAK ground state, with core levels and field gradients, in VASP (181 atoms): 1,210 s on 16 vCPUs (AMD EPYC).", "HSE06 ground state, with core levels and field gradients, in VASP (181 atoms): 3,949 s on 16 vCPUs (AMD EPYC)."]}